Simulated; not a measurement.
{"formula": "La3TlC", "space_group": "Pm-3m", "property": "electron–phonon coupling and superconductivity", "method": {"name": "An attempt at harmonic phonons and their coupling to the electrons by linear response in PBEsol, with spin–orbit coupling", "program": "dft", "known_error": "In our tests on 11 heavy superconductors it gave 0.4 to 3.4 times the measured transition temperatures, and typically 0.8 times."}, "notes": ["The second relaxation has no spin–orbit coupling.", "It's in PBEsol since we don't run r²SCAN's linear response with spin–orbit coupling."], "structure": {"cell": {"a": 5.244}, "sites": [["La", "3c", 0, 0.5, 0.5], ["Tl", "1a", 0, 0, 0], ["C", "1b", 0.5, 0.5, 0.5]], "relaxed_in": "r²SCAN", "starting_structure": "a calculated one from the Materials Project"}, "values": {"electron_phonon_coupling_lambda": null, "superconducting_temperature_K": null}, "ground_state": {"method": "r²SCAN", "program": "dft", "energy_above_hull_meV_per_atom": 0, "magnetic_order": "none"}, "notes_on_the_results": {"notes": ["No value is given. In PBEsol it has an imaginary harmonic phonon, of 14.4i meV at Γ. The crystal may distort, or be held by its atoms' own motion, or the functional may be wrong. Over the three modes of that frequency, C has 100% of the atoms' mean square displacement. Of the mean square motion between C and its nearest neighbours (La), 34% is along the bonds and the rest across them. For the linear response, the crystal was first relaxed again in PBEsol, where its volume is 4.6% smaller."]}, "run_times": {"this_property": ["PBEsol single point, 2 runs (5 atoms): 5 s (54 k-points) and 7 s (686 k-points) on 4 vCPUs (AMD EPYC).", "PBEsol relaxation (5 atoms, 256 k-points, 4 steps): 7 s on 4 vCPUs (AMD EPYC).", "PBEsol+SOC DFPT electron–phonon coupling with its ground state, Boltzmann resistivity and Eliashberg equations, stopped early after an imaginary phonon (5 atoms, 6×6×6 k-mesh, 3×3×3 q-mesh): 1.7 min on 60 vCPUs (Intel Xeon).", "Together these used 1.7 vCPU-hours."]}}